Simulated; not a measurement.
{"formula": "ThSe2", "space_group": "Pnma", "property": "surface energy and band edges", "of": {"face": "(0 1 1)", "termination": "Se, with Se at 0.93 Å and Th at 1.14 Å beneath it as cut"}, "method": {"name": "r²SCAN+rVV10 on a slab, with HSE06 for the band edges that are marked so", "program": "dft", "known_error": "In our tests on ten faces, ionisation energies were on average 0.4 eV off in HSE06 and 0.8 in r²SCAN, and up to 1.1 and 1.7 too low (MgO), and seven faces' affinities 0.3 and 0.4 eV off on average, and up to 0.9 and 1.2; the surface energy is untested."}, "notes": ["The cut breaks 15.6 Th–Se (2.93 to 3.39 Å) bonds per nm², for the two new faces together.", "The slab is bare and stoichiometric. A learned potential (PET-OMat) chose its cut and starting positions, from which r²SCAN+rVV10 relaxed it, with its middle held. A reconstruction may have been missed.", "The remaining notes are on the crystal's structure and ground state.", "With spin–orbit coupling a gap in r²SCAN+rVV10 is usually too narrow, so it needn't be nearer the real one than the gap without."], "caution": "The crystal's structure or ground state is in some doubt; see the notes after the results.", "values": {"surface_energy_J_per_m2": 0.75, "ionisation_energy_eV": 5.54, "electron_affinity_eV": 4.61, "ionisation_energy_hse06_eV": 5.74, "electron_affinity_hse06_eV": 4.51, "gap_at_face_eV": 0.92, "tensile_surface_stress_averaged_over_directions_N_per_m": 1.1, "outer_atoms_move_out_from_slab_middle_A": {"Se": -0.13}}, "structure": {"cell": {"a": 7.599, "b": 4.428, "c": 9.077}, "sites": [["Th", "4c", 0.2518, 0.25, 0.1213], ["Se", "4c", 0.0289, 0.25, 0.8357], ["Se", "4c", 0.1405, 0.25, 0.4298]], "relaxed_in": "r²SCAN+rVV10", "starting_structure": "a measured one from the Crystallography Open Database", "slab": {"atoms": 60, "thickness_A": 19.9, "surface_cell": {"a": 7.6, "b": 10.1, "gamma": 90.0}}}, "ground_state": {"method": "r²SCAN+rVV10", "program": "dft", "energy_above_hull_meV_per_atom": 0, "magnetic_order": "none"}, "notes_on_the_results": {"notes": ["The values leave out spin–orbit coupling, which takes the crystal's gap from 0.92 to 0.76 eV, and can move both band edges.", "The remaining notes are on the crystal's structure and ground state.", "At its size, the gap in r²SCAN+rVV10 is typically 20 to 40% too narrow, by our tests, and can be under half the real one."]}, "run_times": {"this_property": ["The learned potential PET-OMat, first guess at the structure, which DFT may not use (12 atoms): 11 s on 4 vCPUs (AMD EPYC).", "The learned potential PET-OMat, screening and relaxations of candidate slabs, 3 runs (at most 128 atoms): from 34 s (1 face) to 3.0 min (13 faces) on 16 vCPUs, summing to 4.4 min.", "r²SCAN+rVV10 relaxation in a fixed cell, 6 runs (cell with vacuum): from 19 s (24 atoms, 15 k-points, 6 steps) to 45 s (60 atoms, 9 k-points, 5 steps) on 16 vCPUs, summing to 3.6 min.", "r²SCAN+rVV10 single point, 7 runs (cell with vacuum): from 14 s (24 atoms, 28 k-points) to 33 s (60 atoms, 12 k-points) on 16 vCPUs, summing to 2.8 min.", "r²SCAN+rVV10 single point, 5 runs: from 21 s (12 atoms, 112 k-points) to 51 s (24 atoms, 12 k-points, cell with vacuum) on 4 vCPUs (Intel Xeon), summing to 2.7 min.", "r²SCAN+rVV10 single point with band energies, 3 runs (cell with vacuum): from 36 s (36 atoms, 28 k-points, bands at 21 k-points) to 71 s (60 atoms, 12 k-points, bands at 14 k-points) on 16 vCPUs (AMD EPYC), summing to 2.7 min.", "r²SCAN+rVV10 single point with band energies, 2 runs (12 atoms, bands at 1 k-point): 14 s (54 k-points) and 17 s (72 k-points) on 4 vCPUs (Intel Xeon).", "HSE06 single point, 4 runs: from 23 s (12 atoms, 54 k-points) to 1.8 min (36 atoms, 6 k-points, cell with vacuum) on 16 vCPUs (AMD EPYC), summing to 3.9 min.", "Together these used 4.9 vCPU-hours.", "These runs were for 3 cuts of its faces together."]}}